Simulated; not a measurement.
{"material": "amorphous SiO₂/largely crystalline HfO₂ with an oxide layer of 50% Tb and 50% Zr", "family": "dipole layers between amorphous silica and largely crystalline hafnia", "design": {"dopant": "Zr", "codopant": "Tb", "share": 50}, "added_cations_1e14_per_cm2": {"Tb": 3.63, "Zr": 3.63}, "method": "Learned potentials made this structure. NEP89 quenched the two films, and PET-MAD relaxed them, and then, with every mass set to 25 u, melted the middle of the stack at 5000 K, held it at 3200 K for 4.5 ps, cooled it to 1400 K in 9 ps and then to 100 K, and relaxed it. r²SCAN in our DFT code at 500 eV (PAW, Γ point, dipole correction) then relaxed it for up to 12 steps, towards 0.12 eV/Å. Atoms tagged 0 stayed where the potentials put them, and those tagged 2 moved as one body. The undoped stacks' and crystalline oxides' values were calculated beforehand in our DFT code, with the same PAW files. A threshold shift is the vacuum step of a blank, which is the same stack with a layer of HfO₂, less this stack's. The learned potential is poor for open 4f shells, so it melted Y in place of Tb, and only the DFT relaxation tells the two apart. There Tb is trivalent, with its 4f electrons held in the core, so their levels are left out of the gap.", "check_against_measurements": "This method missed its check: for six elements, differences between mean shifts were 0.32 V off, where 0.25 was allowed and predicting no change gives 0.44. That supports a large change's direction, and not its size. The other quantities are unchecked. No measured shift was compared for Tb. No measured shift was compared for Zr.", "limits": "There is no silicon channel, gate metal or fixed charge, and the layer was put at the interface by hand. The potentials have no explicit long-range electrostatics. PET-MAD's energies favour large dipoles more than r²SCAN's do, so it probably exaggerates differences between layers. The slab's free faces can set its gap. The melt's height is fixed by an assumed volume for each oxide, which the added thickness mostly repeats.", "note": "This is one small glass. Its step scatters from glass to glass by 0.6 to 1.2 V, depending on the layer, so only the mean of many is a prediction. A state's shares are as our DFT code divides it among the atoms, and another division would give other shares.", "caution": "Some of these results are doubtful; see the notes after them.", "zero_of_the_shifts": "The blank only adds HfO₂ to HfO₂, which should shift nothing, yet its vacuum step lies 0.26 ± 0.05 V from that of the stack with no layer, for an unknown cause. So the zero of these shifts is unsure by about that much, and those from the blank were mostly more negative than the measured ones.", "threshold_shift_of_all_cells_V": {"mean": -0.348, "standard_error": 0.06, "cells": 125, "mean_from_the_stack_with_no_layer": -0.085}, "r2SCAN": {"vacuum_step_hafnia_less_silica_eV": -2.553, "slab_gap_eV": 3.885, "highest_filled_state_shares": {"O": 0.95, "Si": 0.04, "Hf": 0.0, "Tb": 0.01, "Zr": 0.0}, "lowest_empty_state_shares": {"O": 0.42, "Si": 0.0, "Hf": 0.58, "Tb": 0.0, "Zr": 0.01}, "threshold_shift_V": 0.554, "largest_force_left_eV_per_angstrom": 0.103, "dopants": {"Tb": {"effective_coordination_number": 5.04, "oxygen_bond_angstrom": 2.271, "share_of_its_oxygens_on_Si": 0.35, "share_of_its_oxygens_on_Hf": 0.7}, "Zr": {"effective_coordination_number": 5.2, "oxygen_bond_angstrom": 2.08, "share_of_its_oxygens_on_Si": 0.44, "share_of_its_oxygens_on_Hf": 0.5}}, "Si_O_Si_bridges": 41, "oxygens_on_one_Si": 14, "O_O_bonds": 0}, "HSE06_on_that_structure": {"vacuum_step_hafnia_less_silica_eV": -2.714, "slab_gap_eV": 4.935}, "structure_from_the_learned_potentials": {"cell_angstrom": [10.5, 10.5, 29.0], "elements": "O O O O Si O O Si O O O Si O O Si O O Si O O O O O O O O O O Si O Si O Si O O Si O Si O O O O Si O Si O O Si O O Si Si Si O O Si O O O O O Si Si O Si Si O Si Si Si O O O O O O O O O O O Hf Hf O Hf Hf O O O O O O O O O O O O O Hf O Hf O Hf O O O Hf O O O O Hf O O O O O Hf O Hf O Hf Hf Hf Hf Hf Hf Hf Hf O O O Hf Hf O O Hf O O O Hf O Hf O Tb O O Zr O O O O O O O Tb Tb Zr O O Zr Zr O Tb O", "tags": "1011110101001111001100110100100110001000100101010101011100000001010010011121111122212121112221212222221212111222111122121121111121221222222211121111111111111111111111", "positions_angstrom": [[0.118, 2.581, 11.872], [8.316, 8.392, 5.342], [4.187, 5.431, 12.299], [3.194, 8.746, 13.734], [0.411, 3.233, 10.398], [5.608, 2.412, 12.995], [6.318, 6.711, 5.164], [5.07, 1.026, 12.293], [1.421, 1.264, 5.418], [6.31, 9.506, 9.85], [6.534, 1.057, 5.843], [5.37, 5.598, 5.856], [3.654, 9.638, 10.062], [4.457, 5.292, 9.589], [10.037, 9.575, 10.669], [8.167, 2.357, 12.775], [9.181, 1.003, 5.484], [1.27, 0.757, 8.715], [9.388, 0.254, 11.631], [6.073, 10.316, 12.666], [0.269, 9.429, 5.619], [5.67, 9.144, 5.651], [7.003, 4.595, 13.694], [3.194, 7.459, 8.861], [2.613, 5.385, 7.459], [6.676, 5.504, 11.207], [7.86, 4.992, 8.02], [8.038, 2.604, 7.201], [5.06, 5.801, 11.019], [3.978, 0.631, 5.619], [2.709, 4.539, 6.075], [9.348, 6.183, 9.933], [3.46, 8.064, 10.34], [3.137, 3.019, 6.372], [5.168, 0.045, 7.916], [8.206, 8.943, 8.243], [0.798, 10.057, 9.748], [0.126, 0.5, 6.001], [1.202, 4.577, 5.482], [2.591, 0.856, 7.788], [1.268, 2.126, 9.582], [9.595, 8.329, 7.664], [6.825, 8.054, 5.925], [4.926, 7.488, 10.958], [2.78, 1.459, 6.287], [4.994, 1.176, 10.636], [8.992, 4.563, 5.68], [7.57, 5.694, 12.588], [10.44, 6.802, 5.69], [4.454, 10.404, 15.409], [10.389, 5.257, 6.163], [9.578, 1.585, 12.59], [3.793, 6.082, 8.299], [10.294, 8.316, 11.618], [9.476, 3.536, 9.656], [3.285, 10.257, 14.286], [3.939, 5.173, 5.187], [8.042, 10.459, 7.677], [7.034, 8.044, 7.554], [0.086, 0.824, 7.614], [4.993, 6.322, 7.256], [9.786, 8.22, 6.049], [7.77, 4.099, 6.67], [8.692, 9.071, 9.83], [9.235, 4.966, 8.89], [5.037, 10.404, 9.553], [6.305, 4.276, 6.012], [5.329, 0.082, 6.293], [6.965, 2.933, 13.684], [7.97, 1.132, 6.566], [10.423, 5.112, 7.798], [2.346, 7.444, 11.345], [1.909, 4.582, 16.012], [6.917, 3.203, 18.759], [5.802, 7.028, 23.782], [9.966, 6.979, 20.235], [2.396, 5.286, 18.342], [4.601, 3.342, 20.215], [9.881, 10.489, 20.138], [7.184, 0.839, 17.248], [8.564, 1.776, 22.02], [1.844, 8.773, 23.408], [4.431, 0.025, 22.309], [1.732, 1.858, 17.361], [9.678, 3.527, 22.309], [1.177, 5.701, 19.858], [5.843, 5.271, 21.826], [7.873, 5.221, 16.944], [7.097, 7.106, 13.232], [7.148, 2.666, 15.272], [8.244, 7.023, 23.834], [2.992, 0.024, 23.833], [3.316, 5.275, 22.021], [3.055, 8.046, 17.382], [0.551, 7.026, 23.78], [9.79, 6.745, 15.948], [5.802, 3.524, 23.784], [0.594, 8.773, 21.823], [2.992, 3.524, 23.836], [1.844, 5.274, 23.408], [8.243, 0.024, 23.832], [7.096, 8.773, 23.41], [1.837, 6.908, 15.198], [1.845, 1.772, 23.408], [10.174, 5.031, 18.575], [0.593, 5.275, 21.822], [4.246, 0.08, 20.223], [0.404, 8.797, 19.739], [2.092, 7.478, 20.048], [3.315, 1.776, 22.02], [8.566, 8.774, 22.019], [8.564, 5.275, 22.018], [9.025, 6.68, 18.02], [10.092, 10.247, 16.823], [7.36, 6.661, 19.329], [5.454, 9.051, 18.349], [8.243, 3.526, 23.836], [5.842, 1.766, 21.826], [3.275, 6.124, 16.643], [0.592, 1.765, 21.824], [5.77, 1.724, 19.593], [10.145, 3.51, 15.875], [7.095, 1.772, 23.41], [6.727, 8.535, 19.82], [3.57, 8.696, 19.246], [1.004, 3.727, 17.643], [2.665, 1.542, 19.243], [0.347, 1.302, 15.878], [4.43, 3.526, 22.312], [8.752, 0.294, 18.442], [2.992, 7.024, 23.834], [5.843, 8.772, 21.826], [4.337, 1.586, 18.22], [9.681, 0.025, 22.307], [7.095, 5.274, 23.41], [3.315, 8.774, 22.019], [0.552, 3.526, 23.778], [4.43, 7.026, 22.309], [5.802, 0.025, 23.782], [0.551, 0.025, 23.78], [8.504, 8.735, 18.587], [5.915, 9.921, 16.579], [7.148, 0.135, 19.821], [9.681, 7.025, 22.307], [1.856, 0.045, 15.135], [1.071, 8.593, 16.242], [1.236, 5.728, 13.145], [10.076, 1.195, 14.071], [0.268, 6.316, 11.368], [0.366, 7.699, 18.051], [1.126, 4.661, 10.566], [5.092, 5.704, 17.322], [6.789, 8.365, 15.941], [4.816, 7.275, 20.134], [3.61, 0.755, 13.031], [1.949, 10.064, 19.14], [7.038, 8.787, 11.663], [6.432, 6.335, 15.423], [3.037, 6.776, 13.347], [1.589, 3.259, 19.582], [9.563, 2.12, 17.818], [8.012, 3.205, 16.986], [0.329, 5.403, 14.92], [9.19, 5.575, 12.621], [5.706, 5.168, 19.338], [4.332, 6.287, 14.884]]}, "structure_after_r2SCAN": {"cell_angstrom": [10.5, 10.5, 29.0], "elements": "O O O O Si O O Si O O O Si O O Si O O Si O O O O O O O O O O Si O Si O Si O O Si O Si O O O O Si O Si O O Si O O Si Si Si O O Si O O O O O Si Si O Si Si O Si Si Si O O O O O O O O O O O Hf Hf O Hf Hf O O O O O O O O O O O O O Hf O Hf O Hf O O O Hf O O O O Hf O O O O O Hf O Hf O Hf Hf Hf Hf Hf Hf Hf Hf O O O Hf Hf O O Hf O O O Hf O Hf O Tb O O Zr O O O O O O O Tb Tb Zr O O Zr Zr O Tb O", "tags": "1011110101001111001100110100100110001000100101010101011100000001010010011121111122212121112221212222221212111222111122121121111121221222222211121111111111111111111111", "positions_angstrom": [[0.155, 2.599, 11.863], [8.316, 8.392, 5.342], [4.17, 5.306, 12.216], [3.064, 8.801, 13.664], [0.423, 3.255, 10.376], [5.594, 2.57, 12.834], [6.318, 6.711, 5.164], [5.192, 1.148, 12.123], [1.421, 1.264, 5.418], [6.318, 9.379, 9.886], [6.534, 1.057, 5.843], [5.37, 5.598, 5.856], [3.707, 9.668, 10.069], [4.454, 5.284, 9.561], [10.073, 9.598, 10.634], [8.142, 2.462, 12.553], [9.181, 1.003, 5.484], [1.27, 0.757, 8.715], [9.345, 0.307, 11.51], [6.227, 10.521, 12.624], [0.269, 9.429, 5.619], [5.67, 9.144, 5.651], [7.087, 4.67, 13.586], [3.234, 7.494, 8.817], [2.613, 5.385, 7.459], [6.685, 5.483, 11.119], [7.86, 4.992, 8.02], [8.038, 2.604, 7.201], [5.068, 5.768, 10.983], [3.978, 0.631, 5.619], [2.709, 4.539, 6.075], [9.333, 6.221, 9.892], [3.463, 8.098, 10.293], [3.137, 3.019, 6.372], [5.168, 0.045, 7.916], [8.206, 8.943, 8.243], [0.854, 10.043, 9.747], [0.126, 0.5, 6.001], [1.202, 4.577, 5.482], [2.591, 0.856, 7.788], [1.255, 2.123, 9.578], [9.595, 8.329, 7.664], [6.825, 8.054, 5.925], [4.805, 7.441, 11.054], [2.78, 1.459, 6.287], [5.165, 1.214, 10.48], [8.992, 4.563, 5.68], [7.672, 5.711, 12.423], [10.44, 6.802, 5.69], [4.464, 10.472, 15.126], [10.389, 5.257, 6.163], [9.521, 1.636, 12.475], [3.793, 6.082, 8.299], [10.228, 8.372, 11.646], [9.467, 3.547, 9.676], [3.346, 10.365, 13.968], [3.939, 5.173, 5.187], [8.042, 10.459, 7.677], [7.034, 8.044, 7.554], [0.086, 0.824, 7.614], [4.993, 6.322, 7.256], [9.786, 8.22, 6.049], [7.77, 4.099, 6.67], [8.741, 9.107, 9.796], [9.235, 4.966, 8.89], [5.117, 10.362, 9.527], [6.305, 4.276, 6.012], [5.329, 0.082, 6.293], [6.979, 3.016, 13.528], [7.97, 1.132, 6.566], [10.423, 5.112, 7.798], [2.267, 7.528, 11.232], [2.193, 4.47, 15.613], [7.252, 3.04, 18.576], [6.099, 6.8, 23.362], [10.313, 6.781, 19.806], [2.77, 5.102, 17.975], [4.778, 2.969, 19.732], [10.185, 10.25, 19.726], [7.35, 0.824, 17.128], [8.862, 1.548, 21.6], [2.142, 8.545, 22.989], [4.728, -0.204, 21.889], [2.026, 1.715, 17.056], [9.975, 3.298, 21.889], [1.538, 5.465, 19.491], [6.14, 5.043, 21.406], [7.977, 5.045, 16.864], [7.282, 7.16, 13.028], [7.196, 2.618, 15.078], [8.541, 6.794, 23.415], [3.289, -0.204, 23.413], [3.612, 5.047, 21.601], [3.428, 7.949, 17.052], [0.848, 6.798, 23.361], [9.679, 6.451, 15.638], [6.099, 3.296, 23.364], [0.891, 8.544, 21.404], [3.289, 3.296, 23.416], [2.141, 5.046, 22.988], [8.54, -0.205, 23.413], [7.394, 8.545, 22.99], [1.926, 6.824, 15.027], [2.142, 1.544, 22.989], [10.556, 4.863, 18.188], [0.89, 5.047, 21.402], [4.552, -0.096, 19.842], [0.767, 8.592, 19.284], [2.407, 7.278, 19.632], [3.612, 1.547, 21.6], [8.864, 8.545, 21.6], [8.861, 5.047, 21.599], [9.335, 6.493, 17.722], [10.372, 10.087, 16.52], [7.689, 6.46, 19.08], [5.754, 8.91, 18.024], [8.54, 3.298, 23.416], [6.14, 1.538, 21.407], [3.519, 6.022, 16.287], [0.889, 1.537, 21.405], [6.144, 1.442, 19.162], [10.373, 3.436, 15.635], [7.392, 1.544, 22.991], [7.042, 8.331, 19.444], [3.907, 8.53, 18.926], [1.395, 3.599, 17.257], [3.063, 1.43, 18.861], [0.416, 1.257, 15.606], [4.726, 3.297, 21.893], [9.035, 0.059, 18.08], [3.289, 6.796, 23.414], [6.14, 8.544, 21.406], [4.724, 1.195, 17.73], [9.978, -0.203, 21.887], [7.392, 5.046, 22.991], [3.612, 8.546, 21.599], [0.849, 3.298, 23.358], [4.727, 6.798, 21.89], [6.099, -0.203, 23.362], [0.848, -0.204, 23.361], [8.738, 8.518, 18.166], [5.938, 10.074, 16.334], [7.49, -0.113, 19.558], [9.978, 6.797, 21.887], [1.929, 0.282, 14.713], [1.663, 8.75, 15.927], [1.34, 5.745, 12.93], [9.868, 1.146, 13.962], [0.316, 6.372, 11.242], [0.654, 7.601, 17.551], [1.141, 4.682, 10.475], [5.348, 5.636, 16.949], [6.848, 8.607, 15.56], [5.109, 7.047, 19.748], [3.689, 0.783, 12.691], [2.288, 9.907, 18.734], [7.337, 8.996, 11.72], [6.694, 6.478, 15.238], [3.128, 6.787, 13.139], [1.93, 3.151, 19.24], [9.789, 1.913, 17.467], [8.223, 3.076, 16.744], [0.448, 5.321, 14.672], [9.288, 5.528, 12.489], [6.051, 4.973, 18.899], [4.556, 6.476, 14.596]]}, "notes_on_the_results": {"known_limit": "Where our DFT code holds a lanthanide's 4f shell in the core, it uses pslibrary's PAW files with an added f projector. That projector was set by agreement with VASP, so a repeat in VASP isn't wholly independent. "}, "run_times": ["melt and quench of 2 cells with the learned potential PET-MAD, 64 runs (166 atoms): 2,493 to 5,575 s each on 4 vCPUs (AMD EPYC, Intel Xeon).", "r²SCAN relaxation in our DFT code, 127 runs (166 atoms): 112 to 939 s each on 16 vCPUs (AMD EPYC, Intel Xeon).", "HSE06 single point in our DFT code, 4 runs (166 atoms): 434 to 899 s each on 16 vCPUs (AMD EPYC, Intel Xeon)."]}